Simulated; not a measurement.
{"series": "AlH(CH3CH(CH3)O)* → AlH* + CH3CH(CH3)O*, on the clean faces of conductors", "what_changes": "the face", "about": "These values are gathered from the members' own records, and the series may have further members that aren't given here. A pair of members is compared in the methods that have both. The methods disagree on it if two put it in opposite orders, each by more than any stated margin, and it's otherwise too close to tell if one is within that margin. Signs are counted likewise. A percentage is null where the mean size is within the margin. Agreement between methods doesn't show that they're right.", "quantities": [{"quantity": "the reaction's energy, in eV", "methods_and_checks": ["Plane-wave PAW DFT. rev-vdW-DF2 made the structures and vibrations, from starts that learned potentials proposed, and r²SCAN+rVV10, optB88-vdW and RPBE are single points on those structures. optB88-vdW is close kin to rev-vdW-DF2, so their agreement shows little, and RPBE has no dispersion, so it binds large fragments too weakly. A star marks what is adsorbed. Each fragment is alone in its cell on a clean face, where a film that grows is crowded and rough. Energies are electronic, with no zero-point energy unless they say so. Against 9 binding energies of H, O and small molecules on Ru, Rh and Ir, derived from measurements, the mean absolute error was 0.33 eV (29% of the mean size) in rev-vdW-DF2, 0.49 (43%) in r²SCAN+rVV10, 0.33 (29%) in optB88-vdW and 0.29 (25%) in RPBE. In rev-vdW-DF2, all of them were too strong. RPBE's error is mostly that of NH₃ and two alkanes, which it binds too weakly or not at all. In rev-vdW-DF2, 7 differences between them of over 0.2 eV (0.61 on average) were 25% off, and 100% had the right sign. So rev-vdW-DF2 missed our pass mark (0.2 eV and 25%, with differences under 50% off and 85% right in sign). Trends between faces are barely tested. No measured case had a halogen, a precursor or a large ligand, or was on Mo or a compound. In all 26 whole reactions that were checked against tabulated enthalpies (of metal halides, carbonyls and RuO₄), all four methods put the way from the gaseous precursor to the film too far uphill, by a mean 1.6 to 1.9 eV a molecule (47% to 57% of the mean size). Their spread doesn't show this error, and how it's shared among the steps is unknown."], "members": [{"member": "Al₃Ti(110)", "rev-vdW-DF2": 0.42, "r²SCAN+rVV10": 0.44, "optB88-vdW": 0.44, "RPBE": 0.43}, {"member": "γ-TiAl(110)", "rev-vdW-DF2": 0.2, "r²SCAN+rVV10": 0.23, "optB88-vdW": 0.22, "RPBE": 0.27}], "agreement": {"margin": 0.05, "all methods but RPBE": {"on_each_member's_sign": {"agree": 2, "disagree": 0}, "on_each_pair's_order": {"agree": 1, "disagree": 0}}, "all methods": {"on_each_member's_sign": {"agree": 2, "disagree": 0}, "on_each_pair's_order": {"agree": 1, "disagree": 0}}, "r²SCAN+rVV10 against rev-vdW-DF2": {"on_each_member's_sign": {"agree": 2, "disagree": 0}, "on_each_pair's_order": {"agree": 1, "disagree": 0}, "mean_difference": 0.025, "mean_absolute_difference_as_percent_of_the_mean_size": 8.1, "mean_absolute_difference_in_changes_between_members_as_percent_of_their_mean_size": 4.5}, "optB88-vdW against rev-vdW-DF2": {"on_each_member's_sign": {"agree": 2, "disagree": 0}, "on_each_pair's_order": {"agree": 1, "disagree": 0}, "mean_difference": 0.02, "mean_absolute_difference_as_percent_of_the_mean_size": 6.5, "mean_absolute_difference_in_changes_between_members_as_percent_of_their_mean_size": 0.0}, "RPBE against rev-vdW-DF2": {"on_each_member's_sign": {"agree": 2, "disagree": 0}, "on_each_pair's_order": {"agree": 1, "disagree": 0}, "mean_difference": 0.04, "mean_absolute_difference_as_percent_of_the_mean_size": 12.9, "mean_absolute_difference_in_changes_between_members_as_percent_of_their_mean_size": 27.3}}}, {"quantity": "the barrier, as the rise from the reactants to the highest of them, the top and the products, in eV", "methods_and_checks": ["Plane-wave PAW DFT. rev-vdW-DF2 made the structures and vibrations, from starts that learned potentials proposed, and r²SCAN+rVV10, optB88-vdW and RPBE are single points on those structures. optB88-vdW is close kin to rev-vdW-DF2, so their agreement shows little, and RPBE has no dispersion, so it binds large fragments too weakly. A star marks what is adsorbed. Each fragment is alone in its cell on a clean face, where a film that grows is crowded and rough. Energies are electronic, with no zero-point energy unless they say so. Against 15 barriers of small molecules on Ru, Rh, Ir and NiAl, derived from measurements (three are those of functionals that match molecular beams, one of them RPBE), the mean absolute error was 0.41 eV (46% of the mean size) in rev-vdW-DF2, 0.50 (55%) in r²SCAN+rVV10, 0.35 (39%) in optB88-vdW and 0.16 (18%) in RPBE. On average rev-vdW-DF2 put the 7 from the gas 0.56 eV (77%) too low, the 5 splittings on the surface 0.29 eV (31%) too low and the 3 recombinations 0.28 eV (22%) too high. In rev-vdW-DF2, 29 differences between them of over 0.2 eV (0.87 on average) were 58% off, and 86% had the right sign. So rev-vdW-DF2 missed our pass mark (0.2 eV and 25%, with differences under 50% off and 85% right in sign). RPBE met it. Trends between faces are barely tested. No measured case had a halogen, a precursor or a large ligand, or was on Mo or a silicide. In all 26 whole reactions that were checked against tabulated enthalpies (of metal halides, carbonyls and RuO₄), all four methods put the way from the gaseous precursor to the film too far uphill, by a mean 1.6 to 1.9 eV a molecule (47% to 57% of the mean size). Their spread doesn't show this error, and how it's shared among the steps is unknown."], "members": [{"member": "Al₃Ti(110)", "note": "On a rigid slab the saddle has no imaginary mode, so its lowest one is left out of the rates.", "rev-vdW-DF2": 0.53, "r²SCAN+rVV10": 0.59, "optB88-vdW": 0.54, "RPBE": 0.64}, {"member": "γ-TiAl(110)", "rev-vdW-DF2": 0.52, "r²SCAN+rVV10": 0.63, "optB88-vdW": 0.54, "RPBE": 0.67}], "agreement": {"margin": 0.05, "all methods but RPBE": {"on_each_member's_sign": {"agree": 2, "disagree": 0}, "on_each_pair's_order": {"agree": 0, "disagree": 0, "too_close_to_tell": 1}}, "all methods": {"on_each_member's_sign": {"agree": 2, "disagree": 0}, "on_each_pair's_order": {"agree": 0, "disagree": 0, "too_close_to_tell": 1}}, "r²SCAN+rVV10 against rev-vdW-DF2": {"on_each_member's_sign": {"agree": 2, "disagree": 0}, "on_each_pair's_order": {"agree": 0, "disagree": 0, "too_close_to_tell": 1}, "mean_difference": 0.085, "mean_absolute_difference_as_percent_of_the_mean_size": 16.2, "mean_absolute_difference_in_changes_between_members_as_percent_of_their_mean_size": null}, "optB88-vdW against rev-vdW-DF2": {"on_each_member's_sign": {"agree": 2, "disagree": 0}, "on_each_pair's_order": {"agree": 0, "disagree": 0, "too_close_to_tell": 1}, "mean_difference": 0.015, "mean_absolute_difference_as_percent_of_the_mean_size": 2.9, "mean_absolute_difference_in_changes_between_members_as_percent_of_their_mean_size": null}, "RPBE against rev-vdW-DF2": {"on_each_member's_sign": {"agree": 2, "disagree": 0}, "on_each_pair's_order": {"agree": 0, "disagree": 0, "too_close_to_tell": 1}, "mean_difference": 0.13, "mean_absolute_difference_as_percent_of_the_mean_size": 24.8, "mean_absolute_difference_in_changes_between_members_as_percent_of_their_mean_size": null}}}]}